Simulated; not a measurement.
{"formula": "(NH4)2NaVF6", "space_group": "C2/m", "property": "magnetocrystalline anisotropy and orbital moments", "method": {"name": "r²SCAN with spin–orbit coupling, in the projected form, by second variation", "program": "dft", "known_error": "Our tests hardly cover such a crystal, and so don't give its error. r²SCAN has no unique form for spins that can tilt. On 60 random magnets with small cells, in the DFT code but with older PAW data and coarser k-meshes, the spin–orbit part in its multicollinear form, which we trust less, differed from the projected form's by a median of 21%, and had the other sign for 6. In the projected form, second variation came within 10% of self-consistent runs for 56 of the 58 of those that had both."}, "notes": ["These values belong to the calculated collinear order, which may well not be the real one, and another order would have others.", "The remaining notes are on the crystal's structure and ground state.", "In our tests on five chlorides and bromides, the gap in r²SCAN with a U was up to 1.5 eV too narrow. We have tested no fluoride, whose gap may be several eV too narrow.", "r²SCAN+U can choose the wrong magnetic order, or give one to a crystal that really has none.", "With a U, an order of the d orbitals can distort a crystal far more than it really does."], "caution": "Some of these results are doubtful; see the notes after them.", "values": {"anisotropy_constant_MJ_per_m3": 0.0002, "anisotropy_energy_meV_per_magnetic_atom": 0.0001, "hard_axis": "[0.87 0 1]", "direction_is_clear_of_the_known_error": false, "spin_magnetisation_T": 0.16, "orbital_moments_μB": {"spins along [−0.10 0 1]": {"V": -0.041}, "spins along b": {"V": -0.041}}}, "structure": {"cell": {"a": 10.237, "b": 5.921, "c": 5.857, "beta": 123.2}, "sites": [["Na", "2a", 0, 0, 0], ["V", "2d", 0, 0.5, 0.5], ["N", "4i", 0.2529, 0, 0.7578], ["H", "4i", 0.1414, 0, 0.5912], ["H", "4i", 0.2541, 0, 0.9358], ["H", "8j", 0.191, 0.3604, 0.2495], ["F", "4i", 0.2665, 0, 0.2396], ["F", "8j", 0.0162, 0.268, 0.2862]], "relaxed_in": "r²SCAN+U (U = 1 eV on V)", "starting_structure": "a calculated one from the Materials Project"}, "ground_state": {"method": "r²SCAN+U", "program": "dft", "energy_above_hull_meV_per_atom": 0, "magnetic_order": "ferromagnetic", "kind_of_order_is_decided_in_this_method": false}, "notes_on_the_results": {"notes": ["These values may be far off, even in sign, since it is an insulator whose V has 2 of one spin's d orbitals, and none of the other's, over 80% full.", "Spin–orbit coupling is added to the collinear state by second variation. In r²SCAN the spin moments within atomic spheres are V 1.52 μB. This calculation leaves out the U, so its moments and gap differ from the ground state's. Without spin–orbit coupling, and on a rough k-mesh, the gap is about 1.1 eV.", "The easiest direction comes out as [−0.10 0 1]. Spins along b cost 0.0001 meV per magnetic atom more, and along [0.87 0 1], the hardest, 0.2132. The barrier between the first two is K = 0.0002 MJ/m³. K is less than semilocal functionals usually miss by in an insulator, so which direction is easier isn't settled.", "In meV per magnetic atom, the energy along b less that along [−0.10 0 1] is made of +0.0001 from spin–orbit coupling in second variation and +0.0000 from the dipolar fields between the atoms (without a sample's shape). Half the change in each element's spin–orbit energy is Na +0.0000, V +0.0002, N +0.0000, H +0.0000, F −0.0001. That splits what two elements cause together equally between them, and would add up to the first part if second order were exact.", "Orbital moments are means over a site's atoms, projected on orthogonalised (Löwdin) atomic orbitals, in second variation, and positive where parallel to the atom's spin.", "The anisotropy field 2|K|/M would be 0.0024 T and the hardness 0.09, but no field, magnetic hardness or energy product is given as a value, since K's sign isn't settled.", "The dipolar part is summed over the spin density of the run without spin–orbit coupling. It leaves out each atom's field on itself, taking an atom to be all the points that lie nearest to it. With touching spheres as the atoms, it would be +0.0002 meV per magnetic atom, in place of +0.0000.", "In its projected form, r²SCAN sees the spin density only along the direction that is being tested, so a tilt of the spins away from that direction has no exchange field.", "The finest k-mesh has 512 points, with a smearing of 0.05 eV. The directions are compared by their free energies at that smearing. The PAW data and the cutoff, of 627 eV, are the defaults of the DFT code.", "The anisotropy is for 0 K, and includes the dipolar energy. We haven't tested the orbital moments against measurements. The anisotropy belongs to the distorted crystal, and can be quite different in space group Fm-3m, with which the relaxation began.", "The remaining notes are on the crystal's structure and ground state.", "The crystal's relaxation moved far from the starting structure.", "The crystal's relaxation began in space group Fm-3m with 18 atoms in the primitive cell, and didn't keep that symmetry.", "The magnetic order is undecided, since the lowest states are too close to rank with confidence.", "The gap depends on the order: in r²SCAN+U and on the same k-points, another state, with opposed spins and no net moment, has a gap that is 0.06 eV wider."]}, "run_times": {"this_property": ["r²SCAN single point (18 atoms, 4×4×4 k-mesh, spin-polarised): 20 s on 4 vCPUs (Intel Xeon).", "NumPy and SciPy, dipolar sum over the spin density: 12 s on 4 vCPUs (Intel Xeon).", "r²SCAN single point with force-theorem magnetic anisotropy, continued from the converged state (18 atoms, 4×4×4 k-mesh, 8×8×8 k-mesh for the non-self-consistent bands, spin-polarised): 1.8 min on 4 vCPUs (Intel Xeon).", "Together these used 9.5 vCPU-minutes."]}}